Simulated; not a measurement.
{"formula": "TiOBr", "space_group": "Pmmn", "property": "infrared spectrum", "method": {"name": "r²SCAN+U+rVV10 (U = 1.4 eV on Ti), from the harmonic vibrations at Γ and the Born charges, with those charges from Berry phases, and with the electronic permittivity in HSE06", "program": "dft", "known_error": "In our tests of r²SCAN on 200 measured infrared and Raman lines of 41 crystals, half of the frequencies were within 1.6% and nine in ten within 7%, soft ones worst, but no intensity was compared with a measurement; none of those tests was on a magnet."}, "notes": ["In our tests HSE06's electronic permittivity was 5% below the measured one in MnO, and 7 to 25% below PBEsol+U's in four oxides.", "By symmetry, the optical modes are 3Ag + 3B2g + 3B3g, seen in Raman spectra alone; and 2B1u + 2B2u + 2B3u, seen in infrared spectra alone.", "Only a few kinds of bond are examined in naming a mode's motion, so it may also stretch others.", "The magnetic order has less symmetry than the atoms, and the modes are averaged over its domains, so any splitting that it causes is left out.", "The lines are at their harmonic, transverse frequencies. Stability away from Γ wasn't calculated. Intensities are areas, averaged over directions and for a mole of the formula as it's written. A relative one has the largest as 100, and is null where symmetry forbids the line. Brackets give the direction of the field that is absorbed. Only the main shares of the kinetic energy are given.", "The remaining notes are on the crystal's structure and ground state.", "r²SCAN+U+rVV10 can choose the wrong magnetic order, or give one to a crystal that really has none.", "A U can give moments to a compound with one d electron that really has none, as it does the metal SrVO₃, and VO₂, whose ions really pair."], "values": {"infrared_active_lines": 6, "strongest_line_cm-1": 411, "its_intensity_km_per_mol": 1776, "total_intensity_km_per_mol": 2588, "highest_polar_longitudinal_frequency_cm-1": 746, "lines": [{"frequency_cm-1": 57, "symmetry": "B3g", "relative_intensity": null, "raman_active": true, "kinetic_energy": "Br 100%"}, {"frequency_cm-1": 71, "symmetry": "B2u (∥ b)", "relative_intensity": 1, "raman_active": false, "kinetic_energy": "Ti 45%, Br 44%"}, {"frequency_cm-1": 102, "symmetry": "B2g", "relative_intensity": null, "raman_active": true, "kinetic_energy": "Br 84%, Ti 16%"}, {"frequency_cm-1": 141, "symmetry": "Ag", "relative_intensity": null, "raman_active": true, "kinetic_energy": "Br 89%"}, {"frequency_cm-1": 192, "symmetry": "B3u (∥ a)", "relative_intensity": 2, "raman_active": false, "kinetic_energy": "Br 44%, Ti 36%, O 19%"}, {"frequency_cm-1": 214, "symmetry": "B3g", "relative_intensity": null, "raman_active": true, "kinetic_energy": "Ti 97%"}, {"frequency_cm-1": 242, "symmetry": "B2g", "relative_intensity": null, "raman_active": true, "kinetic_energy": "Ti 84%, Br 16%"}, {"frequency_cm-1": 249, "symmetry": "B1u (∥ c)", "relative_intensity": 1, "raman_active": false, "kinetic_energy": "Br 44%, Ti 40%, O 16%"}, {"frequency_cm-1": 260, "symmetry": "B3u (∥ a)", "relative_intensity": 29, "raman_active": false, "kinetic_energy": "O 69%, Ti 30%", "motion": "stretches Ti–O"}, {"frequency_cm-1": 320, "symmetry": "Ag", "relative_intensity": null, "raman_active": true, "kinetic_energy": "O 55%, Ti 39%", "motion": "stretches Ti–O"}, {"frequency_cm-1": 386, "symmetry": "Ag", "relative_intensity": null, "raman_active": true, "kinetic_energy": "Ti 49%, O 45%"}, {"frequency_cm-1": 410, "symmetry": "B2g", "relative_intensity": null, "raman_active": true, "kinetic_energy": "O 100%", "motion": "stretches Ti–O"}, {"frequency_cm-1": 411, "symmetry": "B2u (∥ b)", "relative_intensity": 100, "raman_active": false, "kinetic_energy": "O 78%, Ti 22%", "motion": "stretches Ti–O"}, {"frequency_cm-1": 466, "symmetry": "B1u (∥ c)", "relative_intensity": 13, "raman_active": false, "kinetic_energy": "O 73%, Ti 27%", "motion": "stretches Ti–O"}, {"frequency_cm-1": 578, "symmetry": "B3g", "relative_intensity": null, "raman_active": true, "kinetic_energy": "O 97%", "motion": "stretches Ti–O"}]}, "structure": {"origin_choice": 2, "cell": {"a": 3.522, "b": 3.777, "c": 8.505}, "sites": [["Ti", "2a", 0.25, 0.25, 0.1106], ["O", "2b", 0.25, 0.75, 0.0495], ["Br", "2b", 0.25, 0.75, 0.6706]], "relaxed_in": "r²SCAN+U+rVV10 (U = 1.4 eV on Ti)", "starting_structure": "a measured one from the Crystallography Open Database"}, "ground_state": {"method": "r²SCAN+U+rVV10", "program": "dft", "energy_above_hull_meV_per_atom": 0, "magnetic_order": "antiferromagnetic"}, "notes_on_the_results": {"notes": ["The Born charges, as means over directions and each element's atoms, are 3.62 for Ti, −2.71 for O and −0.91 for Br. A line's dipole needn't follow from the mean Born charges, since their principal values run from 2.35 to 5.01 for Ti, from −4.59 to −1.44 for O and from −1.39 to −0.42 for Br."]}, "run_times": {"this_property": ["r²SCAN+U+rVV10 finite-difference Γ-point phonons with their ground state (12 atoms, 96 k-points, spin-polarised): 1.9 min on 16 vCPUs (AMD EPYC).", "r²SCAN+U+rVV10 single point with Berry-phase polarisation, 13 runs (12 atoms, 300 k-points, spin-polarised): 13 to 85 s each on 16 vCPUs (AMD EPYC), summing to 8.9 min.", "HSE06 single point (12 atoms, 36 k-points, spin-polarised): 9.9 min on 16 vCPUs (AMD EPYC).", "HSE06 DFPT permittivity and Born charges with their ground state (12 atoms, 36 k-points, further k-points of its own for the field's response, spin-polarised): 4.9 min on 32 vCPUs (AMD EPYC).", "Together these used 8.1 vCPU-hours."]}}